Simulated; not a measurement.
{"formula": "Sc2ZrAu6", "space_group": "C2/m", "property": "Bader charges", "method": {"name": "r²SCAN, with Bader's analysis of the density", "program": "our DFT code", "known_error": "In our tests on over 100 crystals, our DFT code's and VASP's mean charges of an element differed by 0.01 e in the median, and by about 0.3 e at most, in perchlorates, where our DFT code's match a calculation with all the electrons."}, "notes": ["A Bader charge is not an oxidation state: in a salt it's usually smaller, and in an alloy it also counts how the atoms share the space.", "Our own script averages the atoms' charges, and gives any maximum of the density on a bond between two like atoms of a non-metal or metalloid to those atoms.", "Electrons between the atoms, as in an electride, count as an atom's unless the density has a maximum there.", "The values leave out spin–orbit coupling."], "values": {"mean_charges_e": {"Sc": 1.69, "Zr": 1.82, "Au": -0.87}, "mean_basin_volumes_Å3": {"Sc": 10.5, "Zr": 13.3, "Au": 22.3}}, "structure": {"cell": {"a": 5.007, "b": 15.403, "c": 5.021, "beta": 119.66}, "sites": [["Sc", "4g", 0, 0.166, 0], ["Zr", "2c", 0, 0, 0.5], ["Au", "4i", 0.3291, 0, 0.1683], ["Au", "8j", 0.1693, 0.3343, 0.3333]], "relaxed_in": "r²SCAN", "starting_structure": "a calculated one from the Alexandria database"}, "ground_state": {"method": "r²SCAN", "program": "our DFT code", "energy_above_hull_meV_per_atom": 92, "magnetic_order": "none"}, "run_times": {"this_property": ["Our DFT code, r²SCAN single point with Bader charges (9 atoms, 600 k-points): 24 s on 16 vCPUs (Intel Xeon)."]}}